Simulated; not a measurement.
{"property": "charge levels of a point defect", "host": "wurtzite AlN", "formula": "AlN", "space_group": "P6_3mc", "defect": "Zn on a site of Al", "symbol": "Zn_Al", "method": "The defects' values and the gaps are calculated by DFT, and not measured. The main ones are the hybrid HSE06's, with PBE0's and r²SCAN's beside them where those were obtained. The program is the DFT code, a plane-wave PAW code, at 420 eV, with one mean-value k-point in each supercell. In every functional the cell is held at r²SCAN's lattice, and the host's sites and the distances between them are r²SCAN's. At each charge r²SCAN relaxed many starts in the small cell (sites, bonds made or broken, spins and random moves), and the best of those in the main cell. HSE06 then relaxed the best few at the charges that might be stable, with further starts where a carrier might settle on one atom. PBE0, whose gap is wider, relaxed HSE06's lowest states again. Charged cells have Kumagai and Oba's correction (Phys. Rev. B 89, 195205), by our own code, with the static permittivity. Band edges are the perfect crystal's in the same functional, a hybrid's from a coarse mesh plus r²SCAN's change to a fine one, and they aren't shifted to the measured gap. As a check of the size, r²SCAN's lowest structures were relaxed again in the large cell. There is no spin–orbit coupling, dispersion term or vibrational energy. Each run's spin is collinear and fixed. Open shells with no net spin were tried only on dangling bonds in a covalent crystal, or where some moments had turned over by themselves. Holes on separate anions were mostly tried only with parallel spins, so their net spin is undecided.", "known_error": "Against 60 measured levels of pairs, most of them in Si and none a deep one in an oxide, this method's HSE06 missed by 0.09 eV on average and by at most 0.42, so close levels or spins may be in the wrong order, and 14 of the 60 came out metastable or at or beyond a band's edge. Against 18 measured binding energies HSE06 missed by 0.21 eV on average and by at most 0.74, nearly always binding too strongly. Other functionals' values weren't checked against measurements. Levels in wide-gap oxides and nitrides are probably less sure, since they move with the share of exact exchange. The large cell moved about 95% of r²SCAN's levels and bindings by 0.09 eV or less, though it tends to move a layered host's further. Searching 61 defects again, with three times the random moves, found a lower state in HSE06 for 5 of them, by 0.2 to 0.5 eV, and at 7 of 183 stable charges.", "definitions": "Each charge has the lowest sites, shape and spin that were found for it, so a level may join states on unlike sites. Levels are thermodynamic. Stable charges, structures and unlabelled values are HSE06's. A level at or just beyond an edge is of a localised state, and may lie inside the real gap, above all where HSE06's is too narrow. Another functional's values are for the same charges, from its own valence band, and may lie outside its own gap. They're left out where no such state was obtained in it, or its lowest isn't counted. A state isn't counted if a carrier has over 30% of its weight spread on the far half of the atoms, so shallow, hydrogen-like levels are missing, and such a donor or acceptor shows as charged across the gap. Nor is one in which the host breaks down at an extreme charge, by joining its anions with more holes than the parts bring or by further atoms leaving their sites, though most that have a milder charge's shape do count, as do most pairs with v_O at +2. Such states weren't searched in full. A state's energy is its cell's less the perfect cell's, with its electrons exchanged at the valence band's top and no reservoir for its atoms. Its nearest atoms are in Å from its middle. An atom's moment is the spin in its share of the cell, which can be a neighbour's dangling bond's. A small v is a vacancy.", "notes_with_values_in_HSE06_unless_they_name_another_method": [], "band_gap_eV": {"HSE06": 5.6, "PBE0": 6.32, "r2SCAN": 4.88}, "stable_charges_in_HSE06": [1, 0, -1], "charge_transition_levels": [{"transition": "(+1/0)", "above_valence_band_eV": {"HSE06": 0.13, "PBE0": 0.48, "r2SCAN": -0.14, "r2SCAN_in_the_large_cell": -0.15}, "below_conduction_band_in_HSE06_eV": 5.47}, {"transition": "(0/-1)", "above_valence_band_eV": {"HSE06": 0.9, "PBE0": 1.27, "r2SCAN": 0.55, "r2SCAN_in_the_large_cell": 0.56}, "below_conduction_band_in_HSE06_eV": 4.7}], "states": [{"method": "HSE06", "charge": 1, "stable_for_fermi_levels_eV": [0.0, 0.13], "net_spin_μB": 2, "structure": "One Zn lies on a 4-fold site of Al, with 4 N at 1.91 to 2.15 Å. Its largest moments, in μB, are 0.58 on N, 0.57 on N, 0.19 on N, 0.16 on N and 0.11 on Zn.", "energy_eV": {"HSE06": -2776.11}, "of_which_Kumagai_Oba_correction_eV": 0.22, "nearest_atoms": ["Zn 0.00 0.00 0.00", "N -0.13 1.84 -0.50", "N 1.53 -1.04 -0.50", "N -1.77 -1.03 -0.53", "N -0.10 -0.06 2.15"]}, {"method": "HSE06", "charge": 0, "stable_for_fermi_levels_eV": [0.13, 0.9], "net_spin_μB": 1, "structure": "One Zn lies on a 4-fold site of Al, with 4 N at 1.96 to 2.23 Å. Its largest moments, in μB, are 0.62 on N.", "energy_eV": {"HSE06": -2775.98}, "of_which_Kumagai_Oba_correction_eV": 0, "nearest_atoms": ["Zn 0.00 0.00 0.00", "N 1.65 0.96 -0.46", "N -1.65 0.96 -0.45", "N 0.00 -1.91 -0.46", "N 0.00 0.00 2.23"], "next_state_found": {"method": "HSE06", "higher_by_eV": {"HSE06": 0.09}, "net_spin_μB": 1, "structure": "One Zn lies on a 4-fold site of Al, with 4 N at 1.96 to 2.22 Å. Its largest moments, in μB, are 0.64 on N."}}, {"method": "HSE06", "charge": -1, "stable_for_fermi_levels_eV": [0.9, 5.6], "net_spin_μB": 0, "structure": "One Zn lies on a 4-fold site of Al, with 4 N at 2.02 to 2.03 Å.", "energy_eV": {"HSE06": -2775.079}, "of_which_Kumagai_Oba_correction_eV": 0.179, "nearest_atoms": ["Zn 0.00 0.00 0.00", "N -1.65 -0.96 -0.65", "N 1.65 -0.96 -0.65", "N 0.00 1.91 -0.65", "N 0.00 0.00 2.03"]}, {"method": "HSE06", "charge": -2, "stable_for_fermi_levels_eV": null, "net_spin_μB": 1, "structure": "One Zn lies on a 4-fold site of Al, with 4 N at 2.01 to 2.05 Å. No atom near it has a moment of 0.1 μB.", "energy_eV": {"HSE06": -2768.299}, "of_which_Kumagai_Oba_correction_eV": 0.722}], "search": {"charges_tried": [-3, -2, -1, 0, 1, 2, 3, 4, 5], "r2SCAN_relaxations_in_the_small_cell": 525, "r2SCAN_relaxations_in_the_main_cell": 39, "HSE06_relaxations": 12}, "host_crystal": {"lattice": "relaxed in r²SCAN", "primitive_cell_Å": ["3.1066 0.0000 0.0000", "-1.5533 2.6904 0.0000", "0.0000 0.0000 4.9785"], "atoms_Å": ["Al 0.0000 1.7936 0.0010", "Al 1.5533 0.8968 2.4902", "N 0.0000 1.7936 1.9008", "N 1.5533 0.8968 4.3900"], "static_permittivity_in_r2SCAN_xx_yy_zz": [7.7, 7.7, 9.1], "supercells": {"small": {"atoms": 72, "nearest_image_Å": 9.6}, "main": {"atoms": 160, "nearest_image_Å": 12.4, "matrix": [[-4, 0, 0], [1, -2, 2], [2, 5, 0]], "k_point": [0.188, 0.145, 0.25]}, "large": {"atoms": 320, "nearest_image_Å": 15.9}}}, "run_times": ["search of many r²SCAN relaxations, four at a time, in the small cell, 9 runs (72 atoms): 303 to 1,001 s each on 16 vCPUs (AMD EPYC).", "r²SCAN relaxation, in the main cell, 40 runs: 26 to 174 s each on 8 vCPUs (AMD EPYC).", "HSE06 band edges, in the primitive cell (4 atoms): 8 s on 32 vCPUs (AMD EPYC).", "r²SCAN band edges, in the primitive cell, 2 runs (4 atoms): 6 to 10 s each on 32 vCPUs (AMD EPYC).", "HSE06 relaxation, in the main cell, 13 runs: 5 to 11 s each on one H100.", "r²SCAN relaxation, in the large cell: 29 s on 32 vCPUs (AMD EPYC).", "r²SCAN relaxation, in the large cell, 3 runs: 4 to 7 s each on one H100.", "PBE0 relaxation, in the main cell, 4 runs: 4 to 9 s each on one H100.", "PBE0 band edges, in the primitive cell (4 atoms): 9 s on 32 vCPUs (AMD EPYC)."]}